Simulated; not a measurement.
{"formula": "Y12Co5Te", "space_group": "Immm", "property": "electric field gradients and quadrupole couplings", "method": {"name": "r²SCAN", "program": "dft", "known_error": "In our tests on 74 crystals, none a known magnet or with a U, 83 quadrupole couplings lay typically 10% from the measured ones, but small ones can be far off, and in four salts with nearly degenerate d orbitals Fe's Mössbauer splittings were mostly 1.6 to 3 times too large."}, "notes": ["The gradients are for atoms at rest. Vzz is the tensor's principal value of largest size. A coupling is the size of eQVzz/h, for the isotope's tabulated quadrupole moment Q (Stone, IAEA, INDC(NDS)-0833, 2021). A site's number counts its element's sites in the structure's order.", "Spin–orbit coupling is left out, which can move the gradients at and beside Te. In our tests it moved some heavy elements' by next to nothing, and Bi's in Bi₂Se₃ by over half.", "The gradients are those of the magnetic state, whose order, uneven filling of the orbitals or slight distortion can give a site a gradient or an asymmetry that the structure's symmetry forbids. Where it makes a site's atoms differ, the largest is given. An NQR line leaves out the hyperfine field of that order, which would split it.", "The remaining notes are on the crystal's structure and ground state.", "r²SCAN can give a metal moments that are too large, or that the real one lacks, and can choose the wrong order."], "caution": "Some of these results are doubtful; see the notes after them.", "structure": {"cell": {"a": 9.483, "b": 9.558, "c": 9.962}, "sites": [["Y", "8l", 0, 0.1988, 0.2111], ["Y", "8m", 0.3095, 0, 0.3098], ["Y", "8n", 0.2833, 0.1795, 0], ["Co", "2a", 0, 0, 0], ["Co", "4g", 0, 0.3824, 0], ["Co", "4j", 0.5, 0, 0.1084], ["Te", "2c", 0.5, 0.5, 0]], "relaxed_in": "r²SCAN", "starting_structure": "a calculated one from the Alexandria database"}, "values": {"sites": {"Y1": {"Vzz_1e21_V_per_m2": -5.78, "asymmetry": 0.18}, "Y2": {"Vzz_1e21_V_per_m2": -5.07, "asymmetry": 0.62}, "Y3": {"Vzz_1e21_V_per_m2": -8.44, "asymmetry": 0.44}, "Co1": {"Vzz_1e21_V_per_m2": -4.05, "asymmetry": 0.01, "Vzz_axis": "along a", "isotope": "59Co", "quadrupole_coupling_size_MHz": 41.2, "highest_NQR_line_MHz": 8.82}, "Co2": {"Vzz_1e21_V_per_m2": -2.13, "asymmetry": 0.92, "Vzz_axis": "along a", "isotope": "59Co", "quadrupole_coupling_size_MHz": 21.7, "highest_NQR_line_MHz": 4.22}, "Co3": {"Vzz_1e21_V_per_m2": -4.59, "asymmetry": 0.93, "Vzz_axis": "along b", "isotope": "59Co", "quadrupole_coupling_size_MHz": 46.6, "highest_NQR_line_MHz": 9.06}, "Te": {"Vzz_1e21_V_per_m2": 0.42, "asymmetry": 0.25}}}, "ground_state": {"method": "r²SCAN", "program": "dft", "energy_above_hull_meV_per_atom": 14, "magnetic_order": "ferrimagnetic", "kind_of_order_is_decided_in_this_method": false}, "notes_on_the_results": {"notes": ["By Löwdin's projections, Co1's d orbitals hold 7.78 electrons, and dxy + dx²−y² − (dxz + dyz)/2 − dz² is +0.01, with z along the axis of Vzz; Co2's d orbitals hold 7.90 electrons, and dxy + dx²−y² − (dxz + dyz)/2 − dz² is −0.01, with z along the axis of Vzz; Co3's d orbitals hold 7.96 electrons, and dxy + dx²−y² − (dxz + dyz)/2 − dz² is −0.01, with z along the axis of Vzz. These counts move charge from anions to cations, so they compare only between sites with like neighbours, and to about 0.03 electron. A positive imbalance makes Vzz more positive, but uneven p orbitals, which aren't counted, often outweigh it.", "At Y1, Y2, Y3 and Te, a coarser mesh of k-points may change the gradient by up to a quarter, or by 0.04 × 10²¹ V/m² where it is small.", "Where the asymmetry is near 1, Vzz's sign and axis say little.", "The remaining notes are on the crystal's structure and ground state.", "The magnetic order is undecided, since the lowest states are too close to rank with confidence."]}, "run_times": {"this_property": ["r²SCAN single point with electric field gradients, 2 runs (18 atoms, spin-polarised): 1.8 min (192 k-points) and 3.7 min (500 k-points) on 16 vCPUs (AMD EPYC).", "r²SCAN single point (18 atoms, 192 k-points, spin-polarised): 1.7 min on 16 vCPUs (AMD EPYC).", "Together these used 1.9 vCPU-hours."]}}